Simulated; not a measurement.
{"formula": "C6H8N10S2Zn", "space_group": "P-1", "property": "spin–orbit splittings at the band edges", "method": {"name": "r²SCAN with spin–orbit coupling", "program": "dft", "known_error": "In our tests on 11 semiconductors with no atom heavier than tellurium, r²SCAN's split-off energies were typically 5% under the measured ones (in Carrier and Wei, arXiv:cond-mat/0403409), while its gaps are usually too narrow, and its spin splittings have had only one test against measurement (Sakano et al., arXiv:1205.3005)."}, "notes": ["The bands, and so the gap, were made self-consistent with spin–orbit coupling, with no atom moved.", "The crystal has an inversion, which with time reversal keeps every level twofold, so no band's spins are split.", "Coordinates of k are in the reciprocal axes of the conventional cell.", "The remaining notes are on the crystal's structure and ground state.", "r²SCAN makes azides too stable beside N₂. So an azide can seem stable though the real one would release energy by giving off N₂.", "In a crystal of molecules, the gap in r²SCAN+rVV10 was typically 35 to 45% narrower than by G₀W₀ in our tests."], "structure": {"cell": {"a": 7.843, "b": 8.174, "c": 9.951, "alpha": 95.28, "beta": 99.31, "gamma": 98.97}, "sites": [["Zn", "2i", 0.2174, 0.2946, 0.2818], ["C", "2i", 0.0904, 0.6979, 0.9326], ["C", "2i", 0.1051, 0.9472, 0.8547], ["C", "2i", 0.1665, 0.6224, 0.4053], ["C", "2i", 0.1978, 0.7415, 0.5139], ["C", "2i", 0.2349, 0.7771, 0.0209], ["C", "2i", 0.2889, 0.4765, 0.5631], ["N", "2i", 0.0152, 0.7926, 0.8395], ["N", "2i", 0.0678, 0.0627, 0.7733], ["N", "2i", 0.2168, 0.4723, 0.4319], ["N", "2i", 0.2894, 0.1002, 0.3645], ["N", "2i", 0.3152, 0.3596, 0.9234], ["N", "2i", 0.3293, 0.3898, 0.0409], ["N", "2i", 0.346, 0.3485, 0.6186], ["N", "2i", 0.3468, 0.4264, 0.1615], ["N", "2i", 0.3989, 0.0234, 0.334], ["N", "2i", 0.4973, 0.0532, 0.6921], ["H", "2i", 0.0515, 0.9604, 0.2893], ["H", "2i", 0.0338, 0.5676, 0.9257], ["H", "2i", 0.1369, 0.1802, 0.7981], ["H", "2i", 0.1086, 0.6358, 0.3013], ["H", "2i", 0.175, 0.8685, 0.5186], ["H", "2i", 0.318, 0.7288, 0.0995], ["H", "2i", 0.3485, 0.2425, 0.5578], ["H", "2i", 0.4116, 0.3653, 0.7163], ["S", "2i", 0.2974, 0.6671, 0.6585], ["S", "2i", 0.2834, 0.9821, 0.9884]], "relaxed_in": "r²SCAN+rVV10", "starting_structure": "a measured one from the Crystallography Open Database"}, "values": {"r²SCAN_gap_without_the_coupling_eV": 3.66, "r²SCAN_gap_with_the_coupling_eV": 3.66, "valence_top_at": "near k = (0.12, 0.33, −0.21)", "conduction_bottom_at": "near k = (0.08, −0.17, 0.08)", "valence_spin_splitting_meV": 0, "valence_spin_splitting_coefficient_α_eV_Å": 0, "conduction_spin_splitting_meV": 0, "conduction_spin_splitting_coefficient_α_eV_Å": 0}, "ground_state": {"method": "r²SCAN+rVV10", "program": "dft", "energy_above_hull_meV_per_atom": 295, "magnetic_order": "none"}, "notes_on_the_results": {"notes": ["Without the coupling, neither edge is a threefold level that lies clear of the other bands, so no split-off energy is given.", "The remaining notes are on the crystal's structure and ground state.", "Its volume ends 7% smaller than in the measured structure from which it began. The calculation leaves out thermal and zero-point expansion."]}, "run_times": {"this_property": ["r²SCAN single point, 2 runs (54 atoms): 11 s (18 k-points) and 31 s (72 k-points) on 16 vCPUs (Intel Xeon).", "r²SCAN single point with band energies, 3 runs (54 atoms, 18 k-points): from 13 s (bands at 15 k-points) to 30 s (bands at 81 k-points) on 16 vCPUs (Intel Xeon), summing to 63 s.", "r²SCAN+SOC single point with band energies (54 atoms, 18 k-points, with a search for the band edges over many further k-points): 38 s on 16 vCPUs (Intel Xeon).", "Together these used 38 vCPU-minutes."]}}